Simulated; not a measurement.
{"formula": "Pd8PtSb2", "space_group": "C2/m", "property": "Mössbauer parameters", "of": {"nucleus": "121Sb"}, "method": {"name": "r²SCAN", "program": "dft", "known_error": "In our tests its isomer shifts missed 16 measured ones by 0.5 mm/s on average, and its quadrupole couplings missed 83 measured ones of various elements, three of them Sb's, by 10% in the median."}, "notes": ["The parameters are for atoms at rest. Velocities are for the γ ray of 37.13 keV. The coupling is eQVzz, for the ground level's tabulated quadrupole moment Q of −543 mb (Stone, IAEA, INDC(NDS)-0833, 2021).", "The isomer shift is against InSb, from the density at the nucleus by a straight line that is fitted to the measured shifts of 16 sites. In our tests that line put InSb itself at +0.47 mm/s, and not at zero. How well it ranks similar crystals hasn't been tested.", "Spin–orbit coupling is left out, which can move the gradients at and beside Pt and Sb. In our tests it moved some heavy elements' by next to nothing, and Bi's in Bi₂Se₃ by over half.", "Where the asymmetry is near 1, the signs and Vzz's axis say little."], "structure": {"cell": {"a": 14.429, "b": 4.072, "c": 6.487, "beta": 110.96}, "sites": [["Pd", "4i", 0.0911, 0, 0.4532], ["Pd", "4i", 0.1732, 0, 0.9196], ["Pd", "4i", 0.348, 0, 0.7832], ["Pd", "4i", 0.4639, 0, 0.256], ["Pt", "2a", 0, 0, 0], ["Sb", "4i", 0.2958, 0, 0.3314]], "relaxed_in": "r²SCAN", "starting_structure": "a calculated one from the Alexandria database"}, "values": {"sites": {"Sb": {"isomer_shift_mm_per_s": 1.12, "quadrupole_coupling_mm_per_s": -3.71, "Vzz_1e21_V_per_m2": 8.46, "asymmetry": 0.88, "Vzz_axis": "at 80° to its shortest bond (to Pd)"}}}, "ground_state": {"method": "r²SCAN", "program": "dft", "energy_above_hull_meV_per_atom": 52, "magnetic_order": "none"}, "notes_on_the_results": {"notes": ["By Löwdin's projections, Sb's valence shell holds 1.56 s and 3.17 p electrons, of which the p orbital along the axis of Vzz holds 1.01 electrons, and the two across it 1.08 each on average. These counts move charge from anions to cations, so they compare only between sites with like neighbours, and to about 0.03 electron. In our tests an imbalance of under 0.2 electron followed the gradient poorly. In a few test crystals an s electron was worth about −19 mm/s of shift, and a p electron +1.", "The remaining notes are on the crystal's structure and ground state.", "Another structure of this formula, one from Alexandria in space group Immm, lies 31 meV per atom below the crystal."]}, "run_times": {"this_property": ["r²SCAN single point with electric field gradients, 2 runs (11 atoms): 10 s (512 k-points) and 19 s (1,152 k-points) on 16 vCPUs (AMD EPYC).", "r²SCAN single point (11 atoms, 512 k-points): 42 s on 16 vCPUs (Intel Xeon).", "Together these used 19 vCPU-minutes."]}}